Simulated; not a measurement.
{"material": "amorphous Hf₈₃La₁₀Sc₇ oxide", "family": "amorphous high-κ oxides", "design": {"base": "Hf", "second": "Sc", "second_percent": 7, "third": "La", "third_percent": 10, "fourth": null, "fourth_percent": 0, "nitrogen": 0}, "nominal_atomic_percent": {"Hf": 28.47, "La": 3.43, "O": 65.69, "Sc": 2.4}, "method": "One cell of this glass, which learned potentials quenched from the melt and DFT then relaxed. One cell's values scatter about the glass's. Springs kept the hot anions from pairing. So fast a quench leaves more disorder than a real glass has, and the composition may really crystallise or unmix. VASP then calculated the cells in r²SCAN+rVV10 at one k-point, without spin. A cell counts as relaxed if no force is over 0.15 eV/Å. A learned potential proposes how the ions follow a strain or a field, and directions in which it slides are pinned. That can leave one cell's modulus a fifth too high. The moduli are Voigt's averages, an upper bound. Neighbours are counted within 1.32 times the cation's usual distance to its three nearest anions, and their means are over the cations. The mean bond length averages each kind of bond's median. The formation energy is from the elements' crystals and molecules, whose runs had their own cutoff and k-meshes, with no correction. The electrons' responses are plain r²SCAN's. The spectrum is of independent electrons on a finer mesh, with the empty bands raised by HSE06's shift. Tauc's line is fitted where α is 30,000 to 200,000 per cm, and no gap is given where it ends well below the cells' lowest transitions. The index is at 633 nm, from ε∞ in a finite field, with that spectrum's dispersion.", "check_against_measurements": {"summary": "Against measurements on dense films and bulk glasses of oxides and oxynitrides, this method's mean error, and its root-mean-square error in a change, were: density 1% low and 5% (45 cases); Young's modulus 18% low and 21% (29 cases); index 1% high and 3% (34 cases); dielectric constant κ 3% low and 37% (76 cases); Tauc gap 13% low and 23% (31 cases, and 1 with no value). Over amorphous materials of all sorts, they were 1% high and 2% for 50 bond lengths, and 1% high and 13% for 53 coordination numbers. No formation energy or thermal conductivity was compared.", "properties": {"density": {"bar": "met", "least_change_taken_as_resolved": "12%"}, "Young's modulus": {"bar": "missed, with an error in a change of 21% (23% among films), against a bar of 11% and 64% for predicting no change", "least_change_taken_as_resolved": "26%"}, "refractive index": {"bar": "missed, with an error in a change of 4.1% among films, against a bar of 3.5% and 19% for predicting no change", "least_change_taken_as_resolved": "7%"}, "dielectric constant κ": {"bar": "missed, with an error in a change of 37% (45% among films), against a bar of 15% and 90% for predicting no change", "least_change_taken_as_resolved": "57%"}, "Tauc gap": {"bar": "missed, with an error in a change of 23%, against a bar of 9% and 39% for predicting no change", "least_change_taken_as_resolved": "26%"}, "mean bond length": {"bar": "missed, with an error in a change of 2.7% among films, against a bar of 2% and 22% for predicting no change", "least_change_taken_as_resolved": "4%"}, "mean coordination number": {"bar": "missed, with an error in a change of 13% (15% among films), against a bar of 10% and 69% for predicting no change", "least_change_taken_as_resolved": "17%"}}}, "atoms_in_the_cell": {"Hf": 28, "La": 4, "O": 65, "Sc": 2}, "density_g_per_cm3": 8.411, "youngs_modulus_gpa": 125.322, "mean_coordination": 6.324, "mean_bond_length_angstrom": 2.143, "formation_energy_ev_per_atom": -3.714, "static_dielectric_constant": 16.768, "refractive_index": 2.046, "tauc_gap_ev": 5.665, "bulk_modulus_gpa": 96.641, "shear_modulus_gpa": 48.806, "electronic_dielectric_constant": 4.067, "hse06_gap_between_levels_at_gamma_ev": 5.409, "failures": [], "structure_from_the_learned_potential": {"cubic_cell_side_angstrom": 11.034, "positions_angstrom": {"Hf": [[6.481, 8.786, 4.162], [2.714, 5.955, 1.658], [9.621, 0.198, 0.21], [6.354, 5.889, 2.073], [6.68, 1.156, 6.041], [0.971, 7.322, 7.342], [5.094, 0.787, 3.008], [3.799, 6.177, 8.903], [1.316, 3.386, 2.905], [0.573, 10.063, 5.753], [3.307, 1.725, 5.544], [5.698, 4.121, 4.76], [3.691, 6.795, 5.099], [10.113, 2.563, 5.147], [6.825, 10.279, 9.087], [8.895, 6.568, 5.14], [6.609, 9.012, 1.037], [0.884, 7.327, 4.093], [1.036, 10.737, 2.191], [1.739, 1.514, 9.034], [4.124, 0.019, 0.001], [3.836, 3.449, 0.578], [9.751, 5.373, 2.29], [7.318, 2.913, 1.206], [6.75, 7.577, 7.321], [0.747, 5.199, 10.077], [8.184, 4.376, 7.088], [9.677, 2.74, 9.215]], "La": [[5.454, 2.767, 8.754], [3.634, 9.755, 7.211], [1.397, 8.893, 10.176], [8.714, 6.579, 9.926]], "O": [[10.22, 3.519, 3.103], [6.565, 3.171, 6.526], [7.482, 0.666, 7.79], [2.509, 10.171, 0.98], [2.766, 7.274, 3.23], [6.923, 5.543, 5.833], [10.738, 0.789, 9.585], [0.662, 3.122, 9.608], [0.923, 5.524, 2.801], [8.82, 2.1, 11.006], [2.355, 6.696, 10.808], [4.961, 5.798, 3.934], [10.058, 7.035, 3.443], [3.887, 4.353, 9.659], [2.005, 0.242, 6.284], [1.337, 1.642, 2.053], [10.402, 0.491, 5.077], [7.135, 1.215, 2.28], [3.309, 0.547, 3.915], [10.636, 7.675, 5.791], [5.84, 3.277, 0.037], [5.371, 9.389, 10.45], [10.491, 5.953, 0.525], [7.146, 7.139, 0.588], [5.766, 7.814, 2.582], [6.391, 10.739, 4.564], [7.816, 9.481, 2.737], [7.991, 10.161, 10.899], [8.134, 4.756, 1.135], [1.826, 4.308, 0.611], [3.15, 1.921, 10.338], [5.619, 0.766, 9.816], [9.971, 0.502, 2.163], [7.933, 6.034, 3.395], [1.625, 5.98, 5.511], [5.348, 2.065, 4.573], [8.231, 1.824, 4.814], [4.721, 0.976, 6.811], [3.776, 3.737, 5.431], [0.599, 9.337, 7.633], [7.732, 3.596, 8.883], [2.471, 2.516, 7.476], [2.181, 8.388, 5.699], [5.731, 6.557, 8.688], [1.215, 2.899, 4.91], [8.531, 6.359, 7.434], [5.153, 10.233, 1.805], [6.342, 3.869, 2.817], [1.711, 5.451, 8.237], [3.882, 5.801, 6.881], [0.043, 7.15, 9.166], [9.949, 4.722, 9.199], [4.571, 5.508, 1.054], [5.854, 9.418, 7.575], [9.699, 2.716, 7.153], [4.348, 1.618, 1.397], [2.769, 10.701, 9.313], [0.749, 9.427, 3.74], [7.843, 8.487, 8.759], [9.524, 4.628, 5.488], [10.985, 9.827, 0.682], [3.209, 3.971, 2.56], [2.759, 7.888, 8.375], [5.061, 8.147, 5.561], [7.794, 8.237, 5.523]], "Sc": [[8.488, 0.262, 3.426], [2.26, 4.373, 6.592]]}}, "structure_relaxed_by_dft": {"cubic_cell_side_angstrom": 10.968, "positions_angstrom": {"Hf": [[6.432, 8.677, 4.109], [2.753, 5.923, 1.723], [9.649, 0.235, 0.324], [6.316, 5.854, 2.041], [6.551, 1.116, 5.991], [0.987, 7.278, 7.356], [5.039, 0.744, 2.951], [3.811, 6.192, 8.983], [1.26, 3.356, 2.736], [0.456, 9.95, 5.747], [3.154, 1.72, 5.406], [5.613, 4.076, 4.704], [3.664, 6.711, 5.141], [10.033, 2.538, 5.058], [6.881, 10.234, 9.015], [8.846, 6.561, 5.137], [6.624, 8.971, 1.01], [0.897, 7.284, 4.105], [1.239, 10.729, 2.267], [1.709, 1.492, 8.998], [4.156, 0.012, 10.915], [3.824, 3.42, 0.556], [9.667, 5.386, 2.299], [7.295, 2.88, 1.206], [6.685, 7.552, 7.256], [0.729, 5.183, 10.071], [8.105, 4.302, 6.972], [9.628, 2.709, 9.144]], "La": [[5.406, 2.749, 8.684], [3.586, 9.706, 7.164], [1.348, 8.872, 10.15], [8.612, 6.493, 9.835]], "O": [[10.126, 3.502, 3.02], [6.452, 3.143, 6.461], [7.466, 0.712, 7.708], [2.589, 10.088, 0.987], [2.766, 7.25, 3.263], [6.839, 5.512, 5.769], [10.706, 0.759, 9.565], [0.678, 3.105, 9.579], [0.921, 5.505, 2.802], [8.809, 2.108, 10.962], [2.374, 6.676, 10.8], [4.899, 5.763, 3.878], [10.001, 7.03, 3.462], [3.837, 4.308, 9.569], [1.966, 0.173, 6.11], [1.308, 1.672, 1.752], [10.21, 0.432, 5.104], [7.075, 1.182, 2.271], [3.113, 0.551, 3.689], [10.587, 7.705, 5.799], [5.831, 3.276, 0.024], [5.414, 9.333, 10.336], [10.415, 5.958, 0.554], [7.127, 7.102, 0.574], [5.692, 7.768, 2.514], [6.263, 10.631, 4.53], [7.787, 9.398, 2.739], [8.039, 10.114, 10.851], [8.07, 4.75, 1.145], [1.806, 4.295, 0.652], [3.204, 1.911, 10.212], [5.682, 0.78, 9.769], [9.947, 0.561, 2.279], [7.851, 6.101, 3.382], [1.571, 5.897, 5.552], [5.191, 2.028, 4.508], [8.114, 1.843, 4.789], [4.605, 0.991, 6.737], [3.693, 3.749, 5.41], [0.653, 9.299, 7.657], [7.705, 3.574, 8.794], [2.329, 2.44, 7.357], [2.208, 8.266, 5.713], [5.749, 6.526, 8.697], [1.187, 2.72, 4.718], [8.48, 6.283, 7.339], [5.141, 10.147, 1.754], [6.324, 3.838, 2.809], [1.714, 5.46, 8.274], [3.875, 5.771, 6.94], [0.018, 7.12, 9.156], [9.906, 4.678, 9.183], [4.565, 5.462, 0.994], [5.844, 9.42, 7.514], [9.689, 2.728, 7.075], [4.361, 1.609, 1.343], [2.769, 10.632, 9.262], [0.777, 9.368, 3.77], [7.854, 8.444, 8.649], [9.435, 4.587, 5.372], [0.044, 9.816, 0.815], [3.202, 3.932, 2.555], [2.764, 7.852, 8.383], [5.064, 8.043, 5.577], [7.755, 8.219, 5.508]], "Sc": [[8.448, 0.235, 3.463], [2.282, 4.365, 6.685]]}}, "run_times": ["melt and quench on the learned potential PET-MAD-S 1.6 (with VASP's single points, to correct its pressure), 6 runs (99 to 102 atoms): 5,131 to 14,437 s each on 4 vCPUs (AMD EPYC).", "r²SCAN+rVV10 relaxation in VASP, 6 runs (99 to 102 atoms): 563 to 7,114 s each on 16 vCPUs (AMD EPYC, Intel Xeon).", "r²SCAN response to a field in VASP, 4 runs (99 to 102 atoms): 2,661 to 2,906 s each on 16 vCPUs (AMD EPYC).", "r²SCAN+rVV10 force constants in VASP, 4 runs (99 to 102 atoms): 900 to 1,100 s each on 16 vCPUs (AMD EPYC).", "r²SCAN+rVV10 elastic constants in VASP, 6 runs (99 to 102 atoms): 1,417 to 2,718 s each on 16 vCPUs (AMD EPYC).", "HSE06 levels in VASP, 4 runs (99 to 102 atoms): 220 to 593 s each on 16 vCPUs (AMD EPYC, Intel Xeon).", "r²SCAN optical spectrum in VASP, 4 runs (99 to 102 atoms): 884 to 1,064 s each on 16 vCPUs (AMD EPYC, Intel Xeon)."]}